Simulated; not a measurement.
{"formula": "Hg2NiF8", "space_group": "C2/m", "property": "band gap", "method": {"name": "HSE06, without phonons or spin–orbit coupling, but for the values that name the coupling", "program": "dft", "known_error": "In our tests on eight compounds of Cr, Fe, Co or Ni without moments, HSE06's gap was always wider than the measured one, by 0.5 to 2.3 eV, about as much as it lay above plain r²SCAN's."}, "notes": ["If this gap lies between the filled and the empty d levels of Ni, HSE06 may overstate it, since in pyrite it sets such levels over 1 eV farther apart than GW does (Zhang and Jiang, 2021, Front. Chem. 9, 747972).", "HSE06's band edges were sought on its k-mesh, at points where the ground state's bands lie at or near their edges, and where its own levels pointed to a narrower gap. So a place that symmetry doesn't fix is usually taken from those bands, and is only rough.", "Coordinates of k are in the reciprocal axes of the conventional cell."], "caution": "The crystal's structure or ground state is in some doubt; see the notes after the results.", "values": {"band_gap_eV": 2.39, "gap_type": "indirect", "valence_top_at": "near k = (0.71, 0, 0.34)", "conduction_bottom_at": "zone-boundary point k = (1, 0, −0.5)", "least_direct_gap_eV": 2.46, "least_direct_gap_at": "near k = (0.44, 0, −0.28)", "band_gap_with_spin_orbit_eV": 2.31}, "structure": {"cell": {"a": 9.195, "b": 7.184, "c": 4.49, "beta": 108.94}, "sites": [["Hg", "4i", 0.3363, 0, 0.6451], ["Ni", "2a", 0, 0, 0], ["F", "4i", 0.1156, 0, 0.7529], ["F", "4i", 0.4056, 0, 0.1968], ["F", "8j", 0.1245, 0.1725, 0.2399]], "relaxed_in": "r²SCAN+U+rVV10 (U = 2.4 eV on Ni)", "starting_structure": "a calculated one from the Alexandria database"}, "ground_state": {"method": "r²SCAN+U+rVV10", "program": "dft", "energy_above_hull_meV_per_atom": 11, "band_gap_eV": 1.24, "band_gap_with_spin_orbit_eV": 1.15, "magnetic_order": "none"}, "notes_on_the_results": {"notes": ["The gap with spin–orbit coupling is HSE06's, less the 0.08 eV that the coupling takes from the gap in r²SCAN on this structure.", "The remaining notes are on the crystal's structure and ground state.", "The crystal's relaxation moved far from the starting structure.", "The crystal's strongest bonds, judged by their lengths, formed layers before its relaxation, and now form a three-dimensional network."]}, "run_times": {"this_property": ["HSE06 single point with band energies (11 atoms, 126 k-points, bands at 11 k-points): 20 s on 16 vCPUs (AMD EPYC).", "r²SCAN single point, 2 runs (11 atoms): 5 s (75 k-points) and 11 s (288 k-points) on 4 vCPUs (AMD EPYC).", "r²SCAN single point with band energies (11 atoms, 75 k-points, bands at 133 k-points): 5 s on 16 vCPUs (AMD EPYC).", "r²SCAN single point with band energies, 2 runs (11 atoms, 75 k-points): 6 s (bands at 30 k-points) and 7 s (bands at 64 k-points) on 4 vCPUs (AMD EPYC).", "r²SCAN+SOC single point with band energies (11 atoms, 75 k-points, with a search for the band edges over many further k-points): 6 s on 16 vCPUs (AMD EPYC).", "Together these used 10 vCPU-minutes.", "Of these, the runs added for a hybrid functional (methods run: HSE06) used 5.3 vCPU-minutes.", "Of these, the runs added for a study of the band edges with spin–orbit coupling (methods run: r²SCAN, r²SCAN+SOC) used 4.9 vCPU-minutes.", "A calculation may also rest on runs that weren't added for it."]}}